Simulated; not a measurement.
{"material": "amorphous SiO₂/largely crystalline HfO₂ with an oxide layer of 50% Yb and 50% Zr, at 3.6×10¹⁴ cations/cm²", "family": "thinner and thicker dipole layers between amorphous silica and largely crystalline hafnia", "design": {"dopant": "Zr", "codopant": "Yb", "share": 50, "cations": 4}, "added_cations_1e14_per_cm2": {"Yb": 1.81, "Zr": 1.81}, "method": "Learned potentials made this structure. NEP89 quenched the two films, and PET-MAD relaxed them, and then, with every mass set to 25 u, melted the middle of the stack at 5000 K, held it at 3200 K for 4.5 ps, cooled it to 1400 K in 9 ps and then to 100 K, and relaxed it. r²SCAN in VASP at 420 eV (PAW, Γ point, dipole correction) then relaxed it for up to 12 steps, towards 0.12 eV/Å. Atoms tagged 0 stayed where the potentials put them, and those tagged 2 moved as one body. A threshold shift is the vacuum step of a blank, which is the same stack with a layer of HfO₂, less this stack's. The learned potential is poor for open 4f shells, so it melted Lu in place of Yb, and only the DFT relaxation tells the two apart. There Yb is trivalent, with its 4f electrons held in the core, so their levels are left out of the gap. Our DFT code has no PAW file of Eu, Gd or Yb with 4f in the core, so VASP calculated these cells. The undoped ones are our DFT code's. The blank's layer has as many cations as this one. What HSE06 adds to the blank is taken from a blank with eight. No cell was tested for whether bonds still join the silica to the hafnia.", "check_against_measurements": "At this dose the method failed its check. With La, Al and Y, mean shifts from the blank were 0.165 V off, where predicting no shift gives 0.166, though the three came out in the measured order. From the stack with no layer, which wasn't the check's zero, they were 0.05 V off. The measured values were interpolated or scaled from other doses, and the other elements and quantities are unchecked at this one. No measured shift was compared for Yb. No measured shift was compared for Zr.", "limits": "There is no silicon channel, gate metal or fixed charge, and the layer was put at the interface by hand. The potentials have no explicit long-range electrostatics. PET-MAD's energies favour large dipoles more than r²SCAN's do, so it probably exaggerates differences between layers. The slab's free faces can set its gap. The melt's height is fixed by an assumed volume for each oxide, which the added thickness mostly repeats.", "note": "This is one small glass. Its step scatters from glass to glass by 0.6 to 1.2 V, depending on the layer, so only the mean of many is a prediction. A state's shares are of its weight inside VASP's PAW spheres, and another division would give other shares.", "zero_of_the_shifts": "The blank only adds HfO₂ to HfO₂, which should shift nothing, yet its vacuum step lies 0.21 ± 0.05 V from that of the stack with no layer, for an unknown cause. So the zero of these shifts is unsure by about that much, and those from the blank were mostly more negative than the measured ones. This layer's mean shift is negative from the blank and positive from the stack with no layer, so the calculation doesn't show which way it moves a threshold.", "threshold_shift_of_all_cells_V": {"mean": -0.121, "standard_error": 0.069, "cells": 128, "mean_from_the_stack_with_no_layer": 0.092}, "r2SCAN": {"vacuum_step_hafnia_less_silica_eV": -1.135, "slab_gap_eV": 4.479, "highest_filled_state_shares": {"Si": 0.0, "O": 0.93, "Hf": 0.06, "Zr": 0.0, "Yb": 0.01}, "lowest_empty_state_shares": {"Si": 0.0, "O": 0.14, "Hf": 0.84, "Zr": 0.02, "Yb": 0.0}, "threshold_shift_V": -0.41, "largest_force_left_eV_per_angstrom": 0.255, "dopants": {"Yb": {"effective_coordination_number": 4.6, "oxygen_bond_angstrom": 2.151, "share_of_its_oxygens_on_Si": 0.67, "share_of_its_oxygens_on_Hf": 0.44}, "Zr": {"effective_coordination_number": 4.08, "oxygen_bond_angstrom": 2.012, "share_of_its_oxygens_on_Si": 0.7, "share_of_its_oxygens_on_Hf": 0.5}}, "Si_O_Si_bridges": 42, "oxygens_on_one_Si": 12, "O_O_bonds": 0}, "structure_from_the_learned_potentials": {"cell_angstrom": [10.5, 10.5, 28.0], "elements": "Si O Si Si Si O O O O Si O O Si O O O O O Si O O Si O O Si Si O Si O Si O O O O Si O O Si O Si O O O Si Si O Si Si Si O Si O O O Si O O O O O O O O Si O O O O O Si O O O Hf Hf Hf Hf Hf Hf O Hf O Hf O O O O O Hf Hf O O O O Hf O O O Hf O O O O O Hf O O O O Hf Hf Hf Hf O O O O O O O O Hf O Hf O O O Hf O O O O Hf O O O O Hf O Hf O O Hf O Zr Yb O O O O O Yb O O Zr", "tags": "11110110001110111110001100100110001001000111100100111100011001000011011112122121111121212221122221111212121121221211221111211221112211222222122211111111111", "positions_angstrom": [[8.794, 1.191, 11.345], [6.344, 9.535, 16.658], [8.002, 3.45, 15.176], [2.617, 7.815, 9.416], [8.864, 7.868, 6.386], [7.316, 1.43, 11.957], [1.984, 7.079, 10.754], [5.533, 2.681, 6.724], [7.373, 4.471, 6.084], [2.384, 2.802, 8.939], [9.966, 2.214, 11.852], [9.219, 4.073, 10.317], [1.579, 7.903, 13.987], [10.433, 10.126, 8.614], [3.268, 9.327, 9.562], [8.706, 1.325, 9.745], [9.574, 7.738, 10.336], [3.23, 1.595, 9.683], [8.188, 7.479, 9.438], [9.747, 3.645, 5.435], [7.304, 3.575, 8.528], [9.928, 2.061, 5.815], [6.877, 1.455, 17.224], [9.261, 10.174, 11.656], [4.35, 5.27, 8.844], [6.373, 3.944, 7.234], [8.455, 8.058, 12.834], [0.784, 9.171, 7.602], [3.167, 4.187, 8.724], [1.861, 5.862, 11.819], [0.873, 4.591, 11.663], [6.188, 0.344, 5.705], [8.029, 0.079, 7.55], [1.421, 7.861, 8.288], [0.045, 3.427, 10.923], [2.064, 2.247, 7.476], [4.922, 0.519, 8.057], [4.927, 5.661, 11.755], [10.311, 8.581, 6.465], [8.949, 4.845, 6.216], [3.718, 6.763, 8.923], [5.882, 10.268, 13.31], [5.038, 7.27, 11.827], [8.444, 4.597, 9.045], [4.143, 0.254, 9.481], [1.906, 10.106, 6.919], [2.13, 1.106, 6.342], [5.753, 0.888, 12.062], [5.07, 1.144, 6.557], [5.334, 5.141, 7.575], [9.261, 8.435, 14.21], [2.892, 8.608, 13.444], [5.228, 0.155, 10.697], [7.714, 5.953, 9.54], [7.746, 10.481, 5.944], [3.649, 1.097, 5.759], [9.071, 6.394, 5.711], [5.115, 5.057, 10.252], [3.327, 5.258, 12.185], [9.815, 1.931, 7.444], [0.899, 1.515, 5.344], [0.294, 8.852, 13.818], [9.45, 4.824, 7.773], [9.256, 0.728, 8.383], [8.181, 7.773, 7.871], [7.981, 8.925, 5.505], [1.256, 3.766, 15.372], [5.78, 4.956, 12.87], [8.751, 1.072, 5.227], [8.706, 8.689, 11.378], [7.374, 8.559, 10.39], [1.013, 2.91, 9.756], [5.269, 9.008, 18.848], [7.046, 9.142, 22.344], [5.246, 7.787, 17.106], [8.796, 6.558, 21.245], [5.293, 1.306, 21.242], [3.76, 5.063, 18.674], [5.293, 6.555, 21.246], [8.888, 6.406, 18.997], [7.125, 5.129, 18.51], [0.337, 3.319, 17.791], [9.03, 2.314, 17.555], [9.007, 4.42, 14.364], [1.792, 10.437, 22.713], [8.683, 3.824, 19.014], [0.048, 5.149, 20.765], [1.146, 6.492, 13.158], [0.045, 9.144, 22.344], [1.793, 6.556, 21.249], [0.041, 10.398, 20.76], [1.794, 8.879, 18.994], [1.789, 6.035, 19.02], [3.542, 10.394, 20.758], [0.045, 3.892, 22.346], [7.045, 2.419, 20.954], [1.792, 2.743, 22.77], [7.06, 6.692, 17.152], [8.949, 7.562, 17.158], [1.76, 0.932, 19.143], [8.77, 2.018, 15.486], [8.796, 7.993, 22.771], [9.278, 7.091, 15.112], [5.293, 10.434, 22.715], [6.854, 10.272, 18.542], [0.045, 7.675, 20.954], [3.023, 3.309, 18.115], [6.558, 2.871, 14.699], [8.792, 10.435, 22.719], [3.428, 10.124, 18.668], [8.795, 1.307, 21.244], [3.545, 9.142, 22.343], [0.124, 10.155, 18.587], [1.794, 7.996, 22.773], [5.134, 1.087, 19.082], [8.562, 9.126, 18.374], [7.046, 10.392, 20.759], [3.543, 7.668, 20.957], [7.898, 4.053, 16.713], [0.196, 8.623, 17.146], [3.66, 6.269, 17.138], [4.897, 2.264, 17.326], [0.044, 2.426, 20.951], [1.863, 2.356, 16.778], [10.483, 5.967, 16.994], [7.045, 7.669, 20.955], [8.791, 5.184, 22.716], [1.907, 7.503, 17.424], [8.834, 1.014, 19.078], [3.41, 8.775, 17.048], [5.294, 2.742, 22.768], [3.54, 5.142, 20.763], [10.402, 4.953, 18.757], [5.391, 6.302, 19.127], [7.042, 5.143, 20.76], [3.543, 2.419, 20.955], [5.292, 5.184, 22.718], [3.543, 3.891, 22.346], [8.796, 2.743, 22.772], [1.791, 1.308, 21.24], [5.508, 3.935, 18.257], [5.294, 7.994, 22.769], [7.044, 3.89, 22.344], [1.794, 5.186, 22.725], [0.196, 5.336, 14.986], [7.134, 0.483, 15.214], [0.185, 0.985, 17.059], [1.662, 7.114, 15.387], [5.248, 7.635, 15.044], [3.863, 2.874, 15.702], [8.578, 9.548, 15.096], [4.707, 3.484, 13.859], [3.374, 0.886, 17.077], [4.711, 1.987, 12.498], [4.872, 8.447, 13.401]]}, "structure_after_r2SCAN": {"cell_angstrom": [10.5, 10.5, 28.0], "elements": "Si O Si Si Si O O O O Si O O Si O O O O O Si O O Si O O Si Si O Si O Si O O O O Si O O Si O Si O O O Si Si O Si Si Si O Si O O O Si O O O O O O O O Si O O O O O Si O O O Hf Hf Hf Hf Hf Hf O Hf O Hf O O O O O Hf Hf O O O O Hf O O O Hf O O O O O Hf O O O O Hf Hf Hf Hf O O O O O O O O Hf O Hf O O O Hf O O O O Hf O O O O Hf O Hf O O Hf O Zr Yb O O O O O Yb O O Zr", "tags": "11110110001110111110001100100110001001000111100100111100011001000011011112122121111121212221122221111212121121221211221111211221112211222222122211111111111", "positions_angstrom": [[8.848, 1.21, 11.342], [6.441, 9.746, 16.693], [8.117, 3.664, 15.244], [2.624, 7.824, 9.419], [8.864, 7.868, 6.386], [7.364, 1.435, 11.931], [1.987, 7.128, 10.779], [5.533, 2.681, 6.724], [7.373, 4.471, 6.084], [2.384, 2.802, 8.939], [9.994, 2.258, 11.866], [9.247, 4.115, 10.324], [1.627, 8.033, 14.035], [10.433, 10.126, 8.614], [3.274, 9.34, 9.559], [8.746, 1.36, 9.742], [9.608, 7.729, 10.306], [3.221, 1.594, 9.684], [8.202, 7.478, 9.439], [9.747, 3.645, 5.435], [7.304, 3.575, 8.528], [9.928, 2.061, 5.815], [6.9, 1.678, 17.329], [9.332, 10.188, 11.599], [4.35, 5.27, 8.844], [6.373, 3.944, 7.234], [8.561, 8.072, 12.829], [0.784, 9.171, 7.602], [3.167, 4.187, 8.724], [1.886, 5.93, 11.871], [0.89, 4.665, 11.703], [6.188, 0.344, 5.705], [8.029, 0.079, 7.55], [1.421, 7.861, 8.288], [0.073, 3.487, 10.953], [2.064, 2.247, 7.476], [4.922, 0.519, 8.057], [4.94, 5.808, 11.727], [10.311, 8.581, 6.465], [8.949, 4.845, 6.216], [3.718, 6.763, 8.923], [5.843, 10.43, 13.342], [4.961, 7.426, 11.757], [8.447, 4.6, 9.052], [4.147, 0.262, 9.488], [1.906, 10.106, 6.919], [2.13, 1.106, 6.342], [5.782, 0.989, 12.047], [5.07, 1.144, 6.557], [5.334, 5.141, 7.575], [9.277, 8.636, 14.201], [2.948, 8.725, 13.492], [5.22, 0.198, 10.721], [7.71, 5.957, 9.539], [7.746, 10.481, 5.944], [3.649, 1.097, 5.759], [9.071, 6.394, 5.711], [5.121, 5.115, 10.26], [3.368, 5.341, 12.199], [9.815, 1.931, 7.444], [0.899, 1.515, 5.344], [0.343, 8.965, 13.828], [9.45, 4.824, 7.773], [9.256, 0.728, 8.383], [8.181, 7.773, 7.871], [7.981, 8.925, 5.505], [1.34, 3.94, 15.634], [5.864, 5.226, 12.861], [8.751, 1.072, 5.227], [8.772, 8.696, 11.365], [7.414, 8.566, 10.403], [1.038, 2.961, 9.787], [5.282, 9.222, 18.866], [7.044, 9.334, 22.433], [5.268, 8.051, 17.103], [8.794, 6.75, 21.334], [5.291, 1.499, 21.331], [3.767, 5.304, 18.774], [5.292, 6.748, 21.335], [8.889, 6.611, 19.108], [7.092, 5.363, 18.618], [0.305, 3.477, 18.019], [8.965, 2.539, 17.692], [9.157, 4.648, 14.488], [1.79, 10.629, 22.802], [8.646, 4.064, 19.084], [0.047, 5.342, 20.855], [1.252, 6.574, 13.254], [0.043, 9.337, 22.434], [1.792, 6.749, 21.338], [0.039, 10.591, 20.85], [1.826, 9.117, 19.081], [1.786, 6.258, 19.106], [3.54, 10.586, 20.847], [0.043, 4.085, 22.436], [7.044, 2.612, 21.044], [1.79, 2.935, 22.859], [7.039, 6.936, 17.283], [8.945, 7.741, 17.291], [1.755, 1.186, 19.202], [8.867, 2.25, 15.649], [8.794, 8.186, 22.861], [9.258, 7.409, 15.263], [5.292, 10.627, 22.804], [6.863, 10.488, 18.616], [0.044, 7.867, 21.043], [3.065, 3.547, 18.162], [6.808, 3.026, 14.537], [8.79, 10.628, 22.808], [3.456, 10.344, 18.754], [8.794, 1.499, 21.333], [3.543, 9.335, 22.432], [0.094, 10.331, 18.708], [1.792, 8.189, 22.862], [5.148, 1.26, 19.192], [8.57, 9.335, 18.47], [7.044, 10.585, 20.848], [3.542, 7.861, 21.046], [7.857, 4.275, 16.764], [0.189, 8.804, 17.295], [3.686, 6.532, 17.251], [4.899, 2.512, 17.465], [0.042, 2.619, 21.041], [1.773, 2.462, 17.069], [10.472, 6.148, 17.099], [7.043, 7.862, 21.044], [8.789, 5.377, 22.805], [1.941, 7.75, 17.523], [8.817, 1.214, 19.196], [3.416, 9.027, 17.108], [5.292, 2.935, 22.858], [3.539, 5.334, 20.852], [10.392, 5.166, 18.865], [5.383, 6.5, 19.261], [7.04, 5.336, 20.85], [3.542, 2.612, 21.044], [5.29, 5.376, 22.808], [3.541, 4.084, 22.435], [8.794, 2.936, 22.861], [1.79, 1.501, 21.33], [5.507, 4.166, 18.405], [5.293, 8.186, 22.858], [7.043, 4.083, 22.433], [1.792, 5.378, 22.814], [0.312, 5.509, 15.154], [7.15, 0.777, 15.238], [0.138, 1.155, 17.205], [1.671, 7.327, 15.488], [5.265, 7.831, 15.075], [4.274, 3.068, 15.732], [8.566, 9.922, 14.76], [4.924, 3.649, 13.839], [3.362, 1.134, 17.186], [4.819, 2.183, 12.412], [4.923, 8.577, 13.378]]}, "run_times": ["melt and quench of 2 cells with the learned potential PET-MAD, 64 runs (155 atoms): 2,494 to 3,785 s each on 4 vCPUs (AMD EPYC, Intel Xeon).", "r²SCAN relaxation in VASP, 128 runs (155 atoms): 905 to 5,719 s each on 16 vCPUs (AMD EPYC, Intel Xeon).", "HSE06 single point in VASP, 4 runs (155 atoms): 1,157 to 1,692 s each on 16 vCPUs (AMD EPYC, Intel Xeon)."]}